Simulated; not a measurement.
{"formula": "CoPdAl2", "space_group": "P4/mmm", "property": "relaxed structure and formation energy", "method": {"name": "r²SCAN", "program": "dft", "known_error": "On magnetic metals in our tests, it missed measured formation enthalpies by 0.08 eV per atom and volumes by 2% on average. Its competing phases and elements may have used any of our builds. Put on one zero, their energies agreed within 0.13 meV per atom in nine of ten, but about one magnetic run in fifty ended in another state."}, "notes": ["A learned potential took the relaxation's first steps, and DFT finished it. No distortion of lower symmetry was looked for, except any that an order of spins or orbitals brings, so the crystal may be unstable against one.", "The hull is built from a list of measured and predicted phases of these elements, in the same method. Most of those were relaxed by a learned potential and then loosely by DFT, which in a few left the potential's cell as it was.", "In our tests the cohesive energies of 22 transition metals missed by 0.4 eV per atom on average, and a compound carries its elements' errors in proportion.", "The states at the Fermi level are averaged over about 0.1 eV.", "The formation energy is relative to ferromagnetic fcc Co (lower in r²SCAN than its usual form), fcc Pd (ferromagnetic in r²SCAN, unlike the real metal; the moments lower that metal by about 10 meV per Pd atom) and fcc Al.", "Our list of phases has no other structure of this formula, so none was compared.", "r²SCAN puts the magnetic metals Cr, Fe and Co too low in energy beside many of their compounds, so one that has been made can seem unstable, most of all where that element is among its competing phases. In our tests, the formation energies of CoSb, Co₂P, Zr₂Co, HfCo₂, FeGe, FeSi and Cr₃Si lay about 0.1 to 0.2 eV per atom above measured ones, but those of Pt's alloys with Cr or Fe (CrPt₃, FePt, FePt₃ and Fe₃Pt) lay about as far below.", "r²SCAN can give a metal moments that are too large, or that the real one lacks, and can choose the wrong order."], "structure": {"cell": {"a": 2.944, "c": 5.933}, "sites": [["Co", "1a", 0, 0, 0], ["Pd", "1b", 0, 0, 0.5], ["Al", "2h", 0.5, 0.5, 0.227]], "relaxed_in": "r²SCAN", "before_relaxation": {"source": "a calculated one from the Alexandria database", "space_group": "P4/mmm", "cell": {"a": 2.883, "c": 6.304}, "sites": [["Co", "1a", 0, 0, 0], ["Pd", "1b", 0, 0, 0.5], ["Al", "2h", 0.5, 0.5, 0.2252]]}}, "values": {"formation_energy_eV_per_atom": -0.717, "energy_above_hull_meV_per_atom": 15, "cohesive_energy_eV_per_atom": 4.72, "band_gap_eV": 0.0, "states_at_fermi_level_per_eV_per_atom": 0.26, "unenhanced_sommerfeld_coefficient_mJ_per_K2_per_mol_of_atoms": 0.62, "density_g_per_cm3": 7.08, "volume_Å3_per_atom": 12.86, "magnetic_order": "ferromagnetic", "kind_of_order_is_decided_in_this_method": true, "net_moment_μB_per_formula_unit": 0.86, "dimensions_of_bonding": 3, "is_polar": false, "nearest_neighbours_Å": {"Co–Al": 2.48, "Pd–Al": 2.64}, "neighbours": {"Co": "8 Al at 2.48 Å, 4 Co at 2.94 Å and 2 Pd at 2.97 Å", "Pd": "8 Al at 2.64 Å, 4 Pd at 2.94 Å and 2 Co at 2.97 Å", "Al": "4 Co at 2.48 Å, 4 Pd at 2.64 Å and 5 Al (1 at 2.69 and 4 at 2.94 Å)"}, "lowest_mixture_of_other_formulas": [{"formula": "CoAl", "space_group": "Pm-3m", "share_of_atoms": 0.5, "formation_energy_eV_per_atom": -0.537, "structure_is_from": "the Materials Project"}, {"formula": "PdAl", "space_group": "P2_13", "share_of_atoms": 0.5, "formation_energy_eV_per_atom": -0.926, "structure_is_from": "the Materials Project"}], "energy_above_that_mixture_meV_per_atom": 15}, "notes_on_the_results": {"notes": ["The relaxed crystal is itself among the listed phases, one built by analogy with a form of CoNiAl₂."]}, "run_times": {"relaxation_and_ground_state": ["The learned potential PET-OMat, first guess at the structure, which DFT may not use (4 atoms): 8 s on 4 vCPUs (AMD EPYC).", "r²SCAN single point, 13 runs: from 5 s (4 atoms, 192 k-points, spin-polarised) to 26 s (16 atoms, 242 k-points, spin-polarised, light settings) on 4 vCPUs (AMD EPYC), summing to 3.0 min.", "r²SCAN single point, 3 runs (16 atoms, spin-polarised): from 11 s (250 k-points, light settings) to 27 s (1,024 k-points) on 16 vCPUs (AMD EPYC), summing to 52 s.", "r²SCAN relaxation (4 atoms, 648 k-points, spin-polarised, 8 steps): 16 s on 4 vCPUs (AMD EPYC).", "r²SCAN relaxation, 4 runs (spin-polarised): from 11 s (8 atoms, 392 k-points, 5 steps) to 16 s (4 atoms, 4,096 k-points, 5 steps) on 16 vCPUs (AMD EPYC), summing to 56 s.", "r²SCAN single point with band energies (4 atoms, 4,096 k-points, bands at 364 k-points, spin-polarised): 12 s on 16 vCPUs (AMD EPYC).", "Together these used 45 vCPU-minutes."]}}